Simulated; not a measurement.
{"property": "XPS core-level shifts at a defect", "host": "wurtzite ZnO", "formula": "ZnO", "space_group": "P6_3mc", "defect": "Ag on a site of Zn next to S on a site of O", "symbol": "Ag_Zn–S_O(-1)", "charge": -1, "series": ["Core-level shifts of Ag in wurtzite ZnO", "Core-level shifts of S in wurtzite ZnO", "Core-level shifts of the host's atoms around a guest on a site of Zn next to S on a site of O in wurtzite ZnO"], "method": "Every value is calculated by DFT, and not measured, in the plane-wave PAW program VASP 6.6.1. The cell has 140 sites, on a lattice from r²SCAN in our DFT code, with one mean-value k-point, a cutoff of 410 eV, a finer grid for the density than usual and the PAW files Ag, O, S_GW and Zn. The start is the lowest state of this charge in an earlier search of many sites, shapes and spins, in r²SCAN and HSE06. Its relaxation is in the meta-GGA r²SCAN, as a closed shell. That state's bonds, charges and core levels are used to choose at most three atoms, within 5.5 Å of the defect. On that structure, r²SCAN, the screened hybrid HSE06 and the GGA PBEsol give each one's binding energy as the difference of two total energies (ΔSCF), without and with a whole core hole. Its electron leaves the cell, the valence electrons relax, and the atoms and the other core electrons are held. The hole has no spin, and there is no spin–orbit coupling. Such an energy holds a constant of the PAW file, so only its shift is given, from a reference in the same supercell. Our own code aligns each cell with the perfect one by its far atoms' core levels, and takes out the potential of a charged defect's images, as Kumagai and Oba's point charges (Phys. Rev. B 89, 195205) in the crystal's calculated static permittivity. Bader charges are from critic2, with the smooth valence density summed in the whole density's basins, so they can differ from all-electron ones. The warm-ups start from neutral atoms' density, which in a charged cell draws a harmless warning from VASP's mixer (BRMIX).", "definitions": "A positive shift is to a higher binding energy. It's that between two peaks of one sample, with one Fermi level, in the limit of few defects. A defect that moves the Fermi level also moves all the peaks together, which isn't counted. A charged defect's own potential is counted, with no screening by free carriers or by a nearby defect of the other sign. The initial-state part is from the Kohn–Sham core level in the ground state, and the screening part is the rest, which is negative where the electrons screen the hole better than at the reference. The final state is the one that an SCF with a closed shell reached, and there are no satellites, widths or intensities. Few atoms lie beside a dilute defect, so a shift doesn't show that its peak could be seen. A small v is a vacancy.", "lab_check": "This method missed its lab check, whose mark was a mean miss of 25%. On 36 shifts of a host's atom with one or two known bonds changed, r²SCAN's mean miss was 0.63 eV, or 56% of the measured shifts' mean size (59% in HSE06 and 52% in PBEsol). Of the 34 that were measured at 0.3 eV or more, it gave 33 the right sign and 1 almost no shift, but it gave the smaller shift of Si–H in silicon the wrong sign. All are lines of O, C, Si, Ge or As, so no metal's line was checked, and none was measured at a lone defect in a bulk crystal. They are of the same bond at a surface, at an interface or in a film, where its strain, screening and charge differ. Our shift was too large in 13 of the 14 where our defect was charged (mostly O–H), and too small in 15 of the 22 where it was neutral. On 6 shifts between two forms of a guest, mostly in heavily doped or implanted samples, r²SCAN's mean miss was 2.55 eV (89%), with every sign right. Most of that miss is from two shifts in SiO₂ between forms of opposite charge, which it made about 2.5 times too large.", "known_error": "In our tests in r²SCAN, a cell about twice as large moved 35 shifts at 16 charged defects by a mean 0.02 eV (1.5% of their mean size) and at most 0.08, and 12 shifts at 6 neutral ones by a mean 0.04 eV (6%) and at most 0.15, at a deep defect in silicon. A cutoff of 600 eV with harder PAW files for the light elements moved 20 shifts by a mean 0.01 eV (0.7%). Like atoms' core levels in the perfect cells differ by up to 0.04 eV, and mostly by under 0.01, so a shift of under 0.1 eV means little. Searching 61 defects again, with three times the random moves, found a lower state at 7 of their 183 stable charges (4%).", "notes": ["In our tests on a few gas molecules, the frozen core of this PAW file for S made S 2p shifts about 6% larger than all-electron ΔSCF's in PySCF."], "lines": [{"line": "Ag 3d", "atom": "Ag1", "which": "the defect's own Ag", "neighbours_in_r²SCAN": "3 O at 2.27 to 2.29 Å, 1 S at 2.45 Å and 2 Zn at 2.86 to 2.87 Å", "Bader_charge_in_r²SCAN_e": 0.49, "against": "the line of Ag_Zn(-1) in the same crystal", "shift_eV": {"r²SCAN": 0.34, "HSE06": 0.34, "PBEsol": 0.36}, "agreement_between_methods": "The three methods agree on the sign. They span 0.02 eV, or 6% of their mean size.", "parts_in_r²SCAN_eV": {"initial_state": 0.6, "screening": -0.26}, "alignment_and_images_included_in_r²SCAN_eV": 0.09, "reference_sites_in_r²SCAN": [{"neighbours": "4 O at 2.28 to 2.30 Å", "Bader_charge_e": 0.54}]}, {"line": "S 2p", "atom": "S2", "which": "the defect's own S", "neighbours_in_r²SCAN": "3 Zn at 2.22 to 2.23 Å and 1 Ag at 2.45 Å", "Bader_charge_in_r²SCAN_e": -0.95, "against": "the line of S_O(0) in the same crystal", "shift_eV": {"r²SCAN": -0.69, "HSE06": -0.71, "PBEsol": -0.64}, "agreement_between_methods": "The three methods agree on the sign. They span 0.07 eV, or 10% of their mean size.", "parts_in_r²SCAN_eV": {"initial_state": -0.58, "screening": -0.11}, "alignment_and_images_included_in_r²SCAN_eV": -0.28, "reference_sites_in_r²SCAN": [{"neighbours": "4 Zn at 2.24 to 2.25 Å", "Bader_charge_e": -0.98}]}, {"line": "Zn 2p", "atom": "Zn4", "which": "the Zn whose bonds the defect changes most, or one of several such, which is on or near a site of its own, 2.2 Å from the nearest part of the defect", "neighbours_in_r²SCAN": "3 O at 1.97 to 1.98 Å and 1 S at 2.22 Å", "Bader_charge_in_r²SCAN_e": 1.18, "against": "the line of Zn in the perfect crystal", "shift_eV": {"r²SCAN": -0.28, "HSE06": -0.32, "PBEsol": -0.26}, "agreement_between_methods": "The three methods agree on the sign. They span 0.06 eV, or 21% of their mean size.", "parts_in_r²SCAN_eV": {"initial_state": 0.08, "screening": -0.36}, "alignment_and_images_included_in_r²SCAN_eV": -0.18, "reference_sites_in_r²SCAN": [{"neighbours": "4 O at 1.97 to 1.98 Å", "Bader_charge_e": 1.27}]}], "structure_in_r²SCAN": {"shape": "One Ag lies 0.60 Å from a 4-fold site of Zn, with 3 O at 2.27 to 2.29 Å, 1 S at 2.45 Å and 2 Zn at 2.86 to 2.87 Å. One S lies on a 4-fold site of O, with 3 Zn at 2.22 to 2.23 Å and 1 Ag at 2.45 Å. Those two atoms are 2.45 Å apart.", "largest_force_eV_per_Å": 0.03, "triplet_above_the_closed_shell_at_this_structure_and_k_point_eV": 1.66, "nearest_and_most_shifted_atoms": {"columns": "atom, x, y and z (Å from the defect's middle), Bader charge (e), and initial-state shift (eV; Ag 3d, O 1s, S 2p and Zn 2p) from its own site in the perfect crystal, or for one of the defect's own atoms from its reference", "rows": ["Ag1 0.986 -0.592 0.426 +0.49 +0.60", "S2 -0.986 0.592 -0.425 -0.95 -0.58", "Zn3 -2.850 -0.406 0.248 +1.18 +0.05", "Zn4 -1.082 2.702 0.257 +1.18 +0.08", "Zn5 -1.064 0.627 -2.654 +1.18 +0.07", "O6 0.539 -2.565 -0.611 -1.24 -0.98", "O7 2.468 0.817 -0.590 -1.24 -1.01", "O8 0.530 -0.307 2.655 -1.25 -0.89", "Zn9 2.189 -3.177 0.164 +1.26 -0.38", "Zn10 3.831 -0.302 0.168 +1.26 -0.41", "Zn11 0.518 -2.233 2.826 +1.26 -0.35", "Zn12 2.189 0.668 2.823 +1.27 -0.36", "Zn13 -1.135 0.655 2.767 +1.28 -0.43", "O14 2.147 -3.129 2.149 -1.27 -0.25", "O15 3.779 -0.293 2.149 -1.27 -0.26", "O16 0.576 -0.335 -3.176 -1.27 -0.36", "Zn17 2.132 0.631 -2.466 +1.27 -0.49", "Zn18 0.530 -2.175 -2.487 +1.28 -0.48", "Zn19 2.149 2.540 0.170 +1.28 -0.49", "O20 2.194 0.645 4.819 -1.28 -0.47", "O21 -1.146 0.651 4.788 -1.28 -0.52"]}, "references": {"Ag_Zn(-1)": "One Ag lies on a 4-fold site of Zn, with 4 O at 2.28 to 2.30 Å.", "S_O(0)": "One S lies on a 4-fold site of O, with 4 Zn at 2.24 to 2.25 Å."}, "primitive_cell_Å": ["3.2354 0.0000 0.0000", "-1.6177 2.8020 0.0000", "0.0000 0.0000 5.2115"], "supercell_matrix": [[2, 4, -1], [1, -3, -1], [-4, -3, -1]], "nearest_image_Å": 12.4}, "run_times": ["r²SCAN relaxation in VASP, with core levels and a triplet's single point, 3 runs (140 atoms): 583 to 954 s each on 16 vCPUs (AMD EPYC).", "r²SCAN relaxation of the perfect cell in VASP, with core levels (140 atoms): 606 s on 16 vCPUs (AMD EPYC).", "r²SCAN single point in VASP, and its Bader charges in critic2, 4 runs (140 atoms): 339 to 575 s each on 16 vCPUs (AMD EPYC).", "r²SCAN single points without a core hole and with each, in VASP, from a semilocal warm-up, 5 runs (140 atoms): 548 to 2,115 s each on 16 vCPUs (AMD EPYC, Intel Xeon).", "HSE06 single point without a core hole, in VASP, from a semilocal warm-up, 4 runs (140 atoms): 999 to 2,218 s each on 16 vCPUs (AMD EPYC, Intel Xeon).", "HSE06 single point with a core hole, in VASP, from a semilocal warm-up, 7 runs (140 atoms): 1,057 to 2,038 s each on 16 vCPUs (AMD EPYC, Intel Xeon).", "PBEsol single points without a core hole and with each, in VASP, from a semilocal warm-up, 5 runs (140 atoms): 374 to 560 s each on 16 vCPUs (AMD EPYC).", "PBEsol single point without a core hole, in VASP, from a semilocal warm-up (140 atoms): 241 s on 16 vCPUs (AMD EPYC)."]}